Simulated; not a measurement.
{"formula": "In7Ga4", "space_group": "P-6m2", "property": "Bader charges", "method": {"name": "r²SCAN, with Bader's analysis of the density", "program": "our DFT code", "known_error": "In our tests on over 100 crystals, our DFT code's and VASP's mean charges of an element differed by 0.01 e in the median, and by about 0.3 e at most, in perchlorates, where our DFT code's match a calculation with all the electrons."}, "notes": ["Sites are numbered by element in the order of the structure's list, and are given only where an element's atoms differ by 0.05 e or more.", "A Bader charge is not an oxidation state: in a salt it's usually smaller, and in an alloy it also counts how the atoms share the space.", "Our own script averages the atoms' charges, and gives any maximum of the density on a bond between two like atoms of a non-metal or metalloid to those atoms.", "Electrons between the atoms, as in an electride, count as an atom's unless the density has a maximum there."], "values": {"mean_charges_e": {"In": 0.14, "Ga": -0.24}, "charges_of_unlike_sites_e": {"Ga1": -0.35, "Ga2": -0.2}, "mean_basin_volumes_Å3": {"In": 25.7, "Ga": 21.3}}, "structure": {"cell": {"a": 8.427, "c": 4.309}, "sites": [["In", "1a", 0, 0, 0], ["In", "3j", 0.5253, 0.4747, 0], ["In", "3k", 0.1775, 0.8225, 0.5], ["Ga", "1c", "1/3", "2/3", 0], ["Ga", "3k", 0.7873, 0.2127, 0.5]], "relaxed_in": "r²SCAN", "starting_structure": "a calculated one from the Alexandria database"}, "ground_state": {"method": "r²SCAN", "program": "our DFT code", "energy_above_hull_meV_per_atom": 76, "magnetic_order": "none"}, "run_times": {"this_property": ["Our DFT code, r²SCAN single point with Bader charges (11 atoms, 432 k-points): 48 s on 4 vCPUs (AMD EPYC)."]}}